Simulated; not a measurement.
{"formula": "Ca3ScRh8", "space_group": "R3m", "property": "electric field gradients and quadrupole couplings", "method": {"name": "r²SCAN", "program": "dft", "known_error": "In our tests on 74 crystals, 83 quadrupole couplings of various elements lay typically 10% from the measured ones, and within 25% four times in five, though small ones can be far off."}, "notes": ["The gradients are for atoms at rest. Vzz is the tensor's principal value of largest size. A coupling is the size of eQVzz/h, for the isotope's tabulated quadrupole moment Q (Stone, IAEA, INDC(NDS)-0833, 2021). A site's number counts its element's sites in the structure's order."], "caution": "Some of these results are doubtful; see the notes after them.", "values": {"sites": {"Ca1": {"Vzz_1e21_V_per_m2": 0.43, "asymmetry": 0.0, "isotope": "43Ca", "quadrupole_coupling_size_MHz": 0.426, "highest_NQR_line_MHz": 0.091}, "Ca2": {"Vzz_1e21_V_per_m2": 0.03}, "Ca3": {"Vzz_1e21_V_per_m2": -0.33, "asymmetry": 0.0, "isotope": "43Ca", "quadrupole_coupling_size_MHz": 0.326, "highest_NQR_line_MHz": 0.07}, "Sc": {"Vzz_1e21_V_per_m2": -0.25, "asymmetry": 0.0, "Vzz_axis": "along c (towards a neighbouring Ca)", "isotope": "45Sc", "quadrupole_coupling_size_MHz": 1.35, "highest_NQR_line_MHz": 0.288}, "Rh1": {"Vzz_1e21_V_per_m2": -1.28, "asymmetry": 0.0}, "Rh2": {"Vzz_1e21_V_per_m2": -1.21, "asymmetry": 0.0}, "Rh3": {"Vzz_1e21_V_per_m2": -1.57, "asymmetry": 0.59}, "Rh4": {"Vzz_1e21_V_per_m2": -1.24, "asymmetry": 0.83}}}, "structure": {"cell": {"a": 5.27, "c": 25.756}, "sites": [["Ca", "3a", 0, 0, 0], ["Ca", "3a", 0, 0, 0.1248], ["Ca", "3a", 0, 0, 0.4993], ["Sc", "3a", 0, 0, 0.6251], ["Rh", "3a", 0, 0, 0.3119], ["Rh", "3a", 0, 0, 0.8119], ["Rh", "9b", 0.1656, 0.8344, 0.8972], ["Rh", "9b", 0.168, 0.832, 0.3934]], "relaxed_in": "r²SCAN", "starting_structure": "a calculated one from the Alexandria database"}, "ground_state": {"method": "r²SCAN", "program": "dft", "energy_above_hull_meV_per_atom": 22, "magnetic_order": "none"}, "notes_on_the_results": {"notes": ["At Ca1, Ca2, Ca3, Rh1, Rh2, Rh3 and Rh4, a coarser mesh of k-points may change the gradient by up to a quarter, or by 0.04 × 10²¹ V/m² where it is small.", "At Ca2 the asymmetry comes out as 0.00, and 43Ca's coupling and highest NQR line as 0.029 and 0.006 MHz. Only Vzz is given as a value, and it shows only that the gradient is near zero, since in a metal so small a one may be mostly the k-mesh's noise.", "Where the asymmetry is near 1, Vzz's sign and axis say little."]}, "run_times": {"this_property": ["r²SCAN single point with electric field gradients (12 atoms, 864 k-points): 22 s on 16 vCPUs (AMD EPYC).", "r²SCAN single point with electric field gradients (12 atoms, 500 k-points): 42 s on 4 vCPUs (AMD EPYC).", "Together these used 8.7 vCPU-minutes."]}}